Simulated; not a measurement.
{"formula": "Ba3Pd2As2", "space_group": "Immm", "property": "Bader charges", "method": {"name": "r²SCAN+rVV10, with Bader's analysis of the density", "program": "our DFT code", "known_error": "In our tests on over 100 crystals, our DFT code's and VASP's mean charges of an element differed by 0.01 e in the median, and by about 0.3 e at most, in perchlorates, where our DFT code's match a calculation with all the electrons."}, "notes": ["Sites are numbered by element in the order of the structure's list, and are given only where an element's atoms differ by 0.05 e or more.", "A Bader charge is not an oxidation state: in a salt it's usually smaller, and in an alloy it also counts how the atoms share the space.", "Our own script averages the atoms' charges, and gives any maximum of the density on a bond between two like atoms of a non-metal or metalloid to those atoms.", "Electrons between the atoms, as in an electride, count as an atom's unless the density has a maximum there."], "values": {"mean_charges_e": {"Ba": 1.25, "Pd": -0.64, "As": -1.24}, "charges_of_unlike_sites_e": {"Ba1": 1.32, "Ba2": 1.21}, "mean_basin_volumes_Å3": {"Ba": 28.6, "Pd": 25.3, "As": 33.0}}, "structure": {"cell": {"a": 4.625, "b": 4.662, "c": 18.79}, "sites": [["Ba", "2a", 0, 0, 0], ["Ba", "4j", 0.5, 0, 0.1827], ["Pd", "4i", 0, 0, 0.4247], ["As", "4j", 0.5, 0, 0.3676]], "relaxed_in": "r²SCAN+rVV10", "starting_structure": "a calculated one from the Alexandria database"}, "ground_state": {"method": "r²SCAN+rVV10", "program": "our DFT code", "energy_above_hull_meV_per_atom": 43, "magnetic_order": "none"}, "run_times": {"this_property": ["Our DFT code, r²SCAN+rVV10 single point with Bader charges (7 atoms, 512 k-points): 14 s on 16 vCPUs (AMD EPYC)."]}}